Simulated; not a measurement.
{"formula": "Ti", "space_group": "P6_3/mmc", "property": "the elastic constants, and the bulk, shear and Young's moduli", "method": {"name": "small strains, starting from the crystal as relaxed in revTPSS", "program": "VASP 6.6.1", "run_in": "revTPSS", "as_run": ["VASP strained the relaxed crystal, in revTPSS."], "in_general": "The cell is strained slightly along each independent direction, its atoms are relaxed, and the elastic constants are read from the stresses, in the ground state's own method and magnetic order. The moduli are Hill's means for a dense polycrystal at 0 K. They say how a perfect crystal gives at first, and nothing of when it yields or breaks. Our DFT code, VASP or ABINIT gives the forces and stresses, and our own scripts fit the constants to them. Outside our DFT code they also relax the atoms, and they correct VASP's stress for its cutoff."}, "notes": ["VASP strained the relaxed crystal, in revTPSS."], "structure": {"cell": {"a": 2.913, "c": 4.616}, "sites": [["Ti", "2c", "1/3", "2/3", 0.25]], "relaxed_in": "revTPSS", "starting_structure": "a measured one from the Crystallography Open Database"}, "values": {"bulk_modulus_in_GPa": 121, "shear_modulus_in_GPa": 52, "Young's_modulus_in_GPa": 137}, "notes_on_the_results": {"notes": ["Elastic constants in GPa (atoms relaxed under strains of about 2%, x along a and y in the plane of a and b): C₁₁ = 193, C₁₂ = 88.0, C₁₃ = 80.2, C₃₃ = 206, C₄₄ = 47.8.", "A polycrystal, by Hill's mean: bulk modulus 121 GPa, shear modulus 52.3 GPa, Young's modulus 137 GPa, Poisson's ratio 0.31."]}, "run_times": {"this_calculation": ["The learned potential PET-OMat, finite-difference Hessian to precondition DFT's relaxation, 4 runs (2 atoms): 1 to 10 s each on 4 vCPUs (AMD EPYC), summing to 21 s.", "VASP, revTPSS relaxation in a fixed cell for the elastic constants, 2 runs (2 atoms, 14,112 k-points, 1 step): 81 to 88 s each on 16 vCPUs.", "VASP, revTPSS relaxation in a fixed cell for the elastic constants, 2 runs (2 atoms, 14,112 k-points): 12 min (4 steps) and 21 min (3 steps) on 32 vCPUs (AMD EPYC).", "Together these used 19 vCPU-hours."]}}